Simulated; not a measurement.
{"formula": "HfZr2TiN", "space_group": "P4/mmm", "property": "relaxed structure and formation energy", "method": {"name": "r²SCAN", "program": "dft", "known_error": "On compounds other than oxides and halides in our tests, it missed measured formation enthalpies by 0.06 eV per atom and volumes by 1.6% on average. Its competing phases and elements may have used any of our builds. Put on one zero, their energies agreed within 0.13 meV per atom in nine of ten, but about one magnetic run in fifty ended in another state."}, "notes": ["A learned potential took the relaxation's first steps, and DFT finished it. No distortion of lower symmetry was looked for, except any that an order of spins or orbitals brings, so the crystal may be unstable against one.", "The values with spin–orbit coupling rest on a further run, with no atom moved and the spins started along c. All the others leave it out.", "The hull is built from a list of measured and predicted phases of these elements, in the same method. Most of those were relaxed by a learned potential and then loosely by DFT, which in a few left the potential's cell as it was.", "In our tests the cohesive energies of 22 transition metals missed by 0.4 eV per atom on average, and a compound carries its elements' errors in proportion.", "The states at the Fermi level are averaged over about 0.1 eV.", "Our list of phases has no other structure of this formula, so none was compared.", "r²SCAN can give a metal moments that are too large, or that the real one lacks, and can choose the wrong order."], "structure": {"cell": {"a": 4.53, "c": 4.399}, "sites": [["Hf", "1a", 0, 0, 0], ["Zr", "2e", 0, 0.5, 0.5], ["Ti", "1c", 0.5, 0.5, 0], ["N", "1b", 0, 0, 0.5]], "relaxed_in": "r²SCAN", "before_relaxation": {"source": "a calculated one from the Alexandria database", "space_group": "P4/mmm", "cell": {"a": 4.545, "c": 4.387}, "sites": [["Hf", "1a", 0, 0, 0], ["Zr", "2e", 0, 0.5, 0.5], ["Ti", "1c", 0.5, 0.5, 0], ["N", "1b", 0, 0, 0.5]]}}, "values": {"formation_energy_eV_per_atom": -0.78, "energy_above_hull_meV_per_atom": 90, "cohesive_energy_eV_per_atom": 6.22, "band_gap_eV": 0.0, "states_at_fermi_level_per_eV_per_atom": 0.58, "unenhanced_sommerfeld_coefficient_mJ_per_K2_per_mol_of_atoms": 1.38, "density_g_per_cm3": 7.78, "volume_Å3_per_atom": 18.06, "magnetic_order": "antiferromagnetic", "kind_of_order_is_decided_in_this_method": true, "net_moment_μB_per_formula_unit": 0.0, "formation_energy_with_spin_orbit_eV_per_atom": -0.782, "band_gap_with_spin_orbit_eV": 0.0, "states_at_fermi_level_with_spin_orbit_per_eV_per_atom": 0.56, "dimensions_of_bonding": 3, "is_polar": false, "nearest_neighbours_Å": {"Hf–N": 2.2, "Zr–N": 2.27, "Zr–Ti": 3.16}, "neighbours": {"Hf": "2 N at 2.20 Å (180° apart), 8 Zr at 3.16 Å and 4 Ti at 3.20 Å", "Zr": "2 N at 2.27 Å (180° apart), 4 Hf at 3.16 Å, 4 Ti at 3.16 Å and 4 Zr at 3.20 Å", "Ti": "8 Zr at 3.16 Å and 4 Hf at 3.20 Å [cuboctahedron]", "N": "2 Hf at 2.20 Å and 4 Zr at 2.27 Å [NHf₂Zr₄ octahedron]"}, "lowest_mixture_of_other_formulas": [{"formula": "HfTi2N", "space_group": "Cmmm", "share_of_atoms": 0.4, "formation_energy_eV_per_atom": -1.117, "structure_is_from": "OQMD"}, {"formula": "HfZr2", "space_group": "P6/mmm", "share_of_atoms": 0.3, "formation_energy_eV_per_atom": -0.03, "structure_is_from": "OQMD"}, {"formula": "Zr2N", "space_group": "P4_2/mnm", "share_of_atoms": 0.3, "formation_energy_eV_per_atom": -1.38, "structure_is_from": "the Materials Project"}], "energy_above_that_mixture_meV_per_atom": 90}, "notes_on_the_results": {"notes": ["The formation energy is relative to hcp Hf, ω-Zr (lower in r²SCAN than its usual form), ω-Ti (lower in r²SCAN than its usual form) and N₂ molecules."]}, "run_times": {"relaxation_and_ground_state": ["The learned potential PET-MAD, first guess at the structure, which DFT may not use (5 atoms): 9 s on 4 vCPUs (AMD EPYC).", "r²SCAN single point, 11 runs: from 10 s (5 atoms, 360 k-points, light settings) to 33 s (5 atoms, 972 k-points, spin-polarised) on 4 vCPUs (Intel Xeon), summing to 3.7 min.", "r²SCAN single point (10 atoms, 8×8×8 k-mesh, spin-polarised): 19 s on 16 vCPUs (Intel Xeon).", "r²SCAN relaxation (5 atoms, 384 k-points, spin-polarised, 4 steps): 36 s on 4 vCPUs (Intel Xeon).", "r²SCAN relaxation (10 atoms, 8×8×8 k-mesh, spin-polarised, 4 steps): 25 s on 16 vCPUs (Intel Xeon).", "r²SCAN single point with band energies (10 atoms, 8×8×8 k-mesh, bands at 114 k-points, spin-polarised): 34 s on 16 vCPUs (Intel Xeon).", "r²SCAN single point with density of states (10 atoms, 5×5×5 k-mesh, 10×10×10 k-mesh for the density of states, spin-polarised): 21 s on 16 vCPUs (Intel Xeon).", "r²SCAN+SOC single point with density of states (10 atoms, 5×5×5 k-mesh, 10×10×10 k-mesh for the density of states): 53 s on 16 vCPUs (Intel Xeon).", "Together these used 58 vCPU-minutes."]}}